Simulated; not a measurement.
{"formula": "CuInSeS", "space_group": "I2_12_12_1", "property": "vacancy", "of": {"defect": "Se vacancy", "charge": 0}, "method": {"name": "r²SCAN supercell, relaxed in a fixed cell", "program": "dft", "known_error": "In 25 pure metals the vacancy's energy was 0.3 eV from the measured one on average and up to 1.1 eV off, and five vacancies other than O's in compounds with a gap were 0.2 to 1.1 eV too low; no alloy or metallic compound was checked, and of magnetic compounds only two oxides, whose O vacancies were 0.3 and 0.9 eV too high."}, "notes": ["It is in a supercell of 64 atoms that repeats every 11.3 Å.", "In the compound the chemical potential of Se is at most its element's, and wherever it is lower, the vacancy costs less by as much.", "Only the neutral defect was calculated, though in a crystal with a gap a charged one may cost less.", "The remaining notes are on the crystal's structure and ground state.", "r²SCAN puts Cu's and Ag's filled d levels too high, so such a compound's gap is typically 0.6 to 1.1 eV too narrow, and can close."], "values": {"formation_energy_with_its_atom_put_in_its_element_eV": 2.09, "the_same_with_no_atom_moved_eV": 3.27, "element_as": "trigonal Se (space group P3_121)", "change_of_net_moment_muB": 0.0}, "structure": {"cell": {"a": 5.654, "b": 5.663, "c": 11.411}, "sites": [["Cu", "4c", 0, 0.25, 0.1399], ["In", "4c", 0, 0.25, 0.6274], ["Se", "4b", 0.25, 0.464, 0], ["S", "4a", 0.2276, 0, 0.25]], "relaxed_in": "r²SCAN", "starting_structure": "a calculated one from the Materials Project"}, "ground_state": {"method": "r²SCAN", "program": "dft", "energy_above_hull_meV_per_atom": 5, "magnetic_order": "none"}, "notes_on_the_results": {"notes": ["Relaxing moves the nearest atoms: 2 Cu by 0.47 Å outwards; 2 In by 0.50 Å inwards. The only distance that shortens by 0.4 Å or more, to under 3.6 Å, is In–In, from 4.06 to 3.01 Å.", "The crystal's gap in r²SCAN is 0.20 eV, and the vacancy leaves no level deep in it, and no free electrons or holes. Its filled levels lie in the valence band or near it, so any electrons that it frees lie that low, which doesn't rule out a deep donor.", "A learned potential (PET-OMat) gave DFT its first guess. It also pushed the atoms around this vacancy to look for other minima, and the lowest that it reached in that way led DFT to the same energy as another starting structure. From the undistorted crystal, DFT reached the same energy."]}, "run_times": {"this_property": ["The learned potential PET-OMat, relaxations of a supercell with a vacancy (63 atoms, 1 defect position): 45 s on 16 vCPUs (AMD EPYC).", "r²SCAN relaxation in a fixed cell, 4 runs (6 k-points): from 46 s (63 atoms, 6 steps) to 2.0 min (63 atoms, 10 steps) on 16 vCPUs (Intel Xeon), summing to 4.6 min.", "r²SCAN single point, 8 runs (63 atoms): from 42 s to 2.2 min (both of those: 6 k-points, spin-polarised) on 16 vCPUs (Intel Xeon), summing to 10 min.", "r²SCAN single point, 2 runs (8 atoms): 21 s (48 k-points) and 47 s (288 k-points) on 4 vCPUs (Intel Xeon).", "Together these used 4.2 vCPU-hours.", "Its runs, timed or not, include those on the perfect crystal, but not any shared ones behind its element's energy."]}}